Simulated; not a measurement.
{"formula": "PtRh5Se8", "space_group": "F-43m", "property": "relaxed structure and formation energy", "method": {"name": "r²SCAN", "program": "dft", "known_error": "On compounds other than oxides and halides in our tests, it missed measured formation enthalpies by 0.06 eV per atom and volumes by 1.6% on average. Its competing phases and elements may have used any of our builds. Put on one zero, their energies agreed within 0.13 meV per atom in nine of ten, but about one magnetic run in fifty ended in another state."}, "notes": ["A learned potential took the relaxation's first steps, and DFT finished it. No distortion of lower symmetry was looked for, except any that an order of spins or orbitals brings, so the crystal may be unstable against one.", "The values with spin–orbit coupling rest on a further run, with no atom moved. All the others leave it out.", "The hull is built from a list of measured and predicted phases of these elements, in the same method. Most of those were relaxed by a learned potential and then loosely by DFT, which in a few left the potential's cell as it was.", "In our tests the cohesive energies of 22 transition metals missed by 0.4 eV per atom on average, and a compound carries its elements' errors in proportion.", "The states at the Fermi level are averaged over about 0.1 eV.", "A label such as Rh1 counts that element's sites, in the structure's order.", "The formation energy is relative to fcc Pt, fcc Rh and trigonal Se.", "Our list of phases has no other structure of this formula, so none was compared."], "caution": "Some of these results are doubtful; see the notes after them.", "structure": {"cell": {"a": 10.339}, "sites": [["Pt", "4a", 0, 0, 0], ["Rh", "4c", 0.25, 0.25, 0.25], ["Rh", "16e", 0.6252, 0.6252, 0.6252], ["Se", "16e", 0.3835, 0.3835, 0.3835], ["Se", "16e", 0.8646, 0.8646, 0.8646]], "relaxed_in": "r²SCAN", "before_relaxation": {"source": "a calculated one from the Alexandria database", "space_group": "F-43m", "cell": {"a": 10.42}, "sites": [["Pt", "4a", 0, 0, 0], ["Rh", "4c", 0.25, 0.25, 0.25], ["Rh", "16e", 0.6246, 0.6246, 0.6246], ["Se", "16e", 0.3836, 0.3836, 0.3836], ["Se", "16e", 0.8642, 0.8642, 0.8642]]}}, "values": {"formation_energy_eV_per_atom": -0.442, "energy_above_hull_meV_per_atom": 47, "cohesive_energy_eV_per_atom": 4.24, "band_gap_eV": 0.0, "states_at_fermi_level_per_eV_per_atom": 0.64, "unenhanced_sommerfeld_coefficient_mJ_per_K2_per_mol_of_atoms": 1.52, "density_g_per_cm3": 8.06, "volume_Å3_per_atom": 19.74, "magnetic_order": "none", "list_of_orders": [{"order": "spins opposed in 2/3 of the Rh1–Rh1 pairs at 7.31 Å (0.2 μB on Rh)", "energy_meV_per_magnetic_atom": -3.0}, {"order": "no moments", "energy_meV_per_magnetic_atom": 0}], "formation_energy_with_spin_orbit_eV_per_atom": -0.437, "band_gap_with_spin_orbit_eV": 0.0, "states_at_fermi_level_with_spin_orbit_per_eV_per_atom": 0.64, "dimensions_of_bonding": 3, "is_polar": false, "nearest_neighbours_Å": {"Rh–Se": 2.39, "Pt–Se": 2.43}, "neighbours": {"Pt": "4 Se at 2.43 Å [PtSe₄ tetrahedron]", "Rh1": "4 Se at 2.39 Å [RhSe₄ tetrahedron]", "Rh2": "6 Se (3 at 2.48 and 3 at 2.50 Å) [RhSe₆ octahedron, angles 85 to 95°]", "Se1": "4 Rh (1 at 2.39 and 3 at 2.50 Å)", "Se2": "1 Pt at 2.43 Å and 3 Rh at 2.48 Å"}, "shortest_distances_of_other_pairs_Å": {"Rh–Rh": 3.65}, "lowest_mixture_of_other_formulas": [{"formula": "Rh2Se3", "space_group": "Pbcn", "share_of_atoms": 0.571, "formation_energy_eV_per_atom": -0.512, "structure_is_from": "the Materials Project"}, {"formula": "Rh3Se4", "space_group": "C2/m", "share_of_atoms": 0.3, "formation_energy_eV_per_atom": -0.495, "structure_is_by_analogy": true}, {"formula": "Pt5Se4", "space_group": "P2_1/c", "share_of_atoms": 0.129, "formation_energy_eV_per_atom": -0.375, "structure_is_from": "the Materials Project"}], "energy_above_that_mixture_meV_per_atom": 47}, "notes_on_the_results": {"notes": ["In a separate calculation of its elastic constants at 0 K, a strain lowered the structure's energy, so it came out mechanically unstable. These values are for it undistorted.", "Through its 4 Se, Pt shares corners with 12 Rh. Through its 4 Se, Rh1 shares corners with 12 Rh (Rh–Se–Rh 122°). Through its 6 Se, Rh2 shares edges with 6 Rh, and corners with 3 Pt and 3 Rh (Rh–Se–Rh 122°).", "This is the lowest state found from five collinear starts. The list's distances and energies, per magnetic atom, are from rougher runs with fewer k-points, on the structure relaxed from parallel spins. With the two compared states relaxed and with the full k-points, none of them keeps its moments. The atoms that count as magnetic here are 1/5 of the Rh."]}, "run_times": {"relaxation_and_ground_state": ["The learned potential PET-MAD, first guess at the structure, which DFT may not use (14 atoms): 12 s on 4 vCPUs (AMD EPYC).", "r²SCAN single point, 8 runs (14 atoms): from 8 s (128 k-points, light settings) to 31 s (5×5×5 k-mesh, spin-polarised, light settings) on 4 vCPUs (AMD EPYC), summing to 2.5 min.", "r²SCAN single point, 3 runs (28 atoms, spin-polarised): from 33 s (64 k-points, light settings) to 81 s (216 k-points) on 16 vCPUs, summing to 2.9 min.", "r²SCAN relaxation, 2 runs (14 atoms, 5×5×5 k-mesh, spin-polarised, 4 steps): 12 to 17 s each on 16 vCPUs (AMD EPYC).", "r²SCAN single point (28 atoms, 64 k-points, spin-polarised, light settings): 51 s on 16 vCPUs (AMD EPYC).", "r²SCAN single point with band energies (14 atoms, 6×6×6 k-mesh, bands at 47 k-points): 14 s on 16 vCPUs (AMD EPYC).", "r²SCAN single point with density of states (14 atoms, 4×4×4 k-mesh, 8×8×8 k-mesh for the density of states): 19 s on 4 vCPUs (AMD EPYC).", "r²SCAN+SOC single point with density of states (14 atoms, 4×4×4 k-mesh, 8×8×8 k-mesh for the density of states): 19 s on 16 vCPUs (AMD EPYC).", "Together these used 88 vCPU-minutes."]}}